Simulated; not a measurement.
{"material": "amorphous Al₀.₆Hf₀.₄O₁.₇ on SiGe", "family": "amorphous insulators on silicon, germanium and other cubic channels", "design": {"channel": "SiGe", "host": "Al", "guest": "Hf", "share": 0.4, "nitrogen": 0}, "what": "one periodic stack of amorphous Al₀.₆Hf₀.₄O₁.₇ and SiGe(001), with two interfaces", "formula": "Al30Hf20Ge44O101Si44", "method": "A stack is periodic, with two abrupt interfaces on SiGe(001), and has no native oxide, interlayer, hydrogen or fixed charge. The insulator has just enough extra anions to take the electrons of the faces' cut bonds. The channel is an unstrained, ordered cell of eight atoms, and not a random alloy. The insulator was melted and quenched between the faces by the learned potential PET-MAD, with every mass set to 25 u, under restraints that keep the channel whole, its back bonds free of anions, the anions apart and the film unpolarised. Then r²SCAN relaxed it for up to about eight steps at one k-point, with the channel's inner planes held, and lined up the two sides by the potentials at their atoms. The insulator's edges are medians over 6 cells of the glass alone, which PET-MAD quenched and r²SCAN relaxed. They are from PBE0 with 1/ε∞ of exact exchange, in one snapshot of PET-MAD's zero-point and 300 K vibrations. The channel's edges are HSE06's at r²SCAN's lattice, with the valence edge raised as spin–orbit coupling raises r²SCAN's. The code is our DFT code, but for the channel's lattice and spin–orbit shift and the glass's ε∞, which are VASP's.", "check_against_measurements": {"summary": "This method failed its check, against internal photoemission from one group on 12 channels and photoemission from seven groups on silicon. Between channels, a change in the insulator's conduction edge over the channel's valence edge was 0.68 eV off (root mean square), where 0.5 was allowed and predicting no change gives 0.70. A change of insulator was 0.69 eV off for electrons, against 0.64, and 0.87 for holes, against 0.92. Without silica, both were about twice as far off as predicting no change. Against internal photoemission, the conduction edges of insulators other than silica lay 0.5 eV too low on silicon, on average, and 0.5 eV too high on germanium. Barriers for holes were 0.7 eV too high on average, and Al₂O₃'s and HfO₂'s on silicon 0.9 to 2.3 eV too high. Nine of the alloy channels weren't compared, SiGe among them. The channel's gap, which the barrier for electrons subtracts, is unchecked, as are the density, the permittivity and the bonds.", "properties": {}}, "caveats": ["The potential feels no long-range field, and it sets where the ions near the interface end up, and so the interface's dipole. Melting eight pairs again in r²SCAN moved their mean barriers by up to 0.7 eV, and the standard errors leave that out.", "A stack has a gap if r²SCAN gives it over 0.3 eV at its one k-point. The others are averaged in, and the mean is unsound if they are the majority.", "By our own rule, a cell is partly crystallised if its cations' strongest Bragg peak is over half a perfect crystal's. Glassy ones have 0.15 to 0.4 of it, and some lie between.", "The hybrid's gaps of these glasses can miss those of real films by about 2 eV either way. Silica's is 9.9 eV against a measured 8.9 (Afanas'ev and Stesmans, 2000)."], "this_stack": {"electron_barrier_ev": 2.577, "hole_barrier_ev": 3.355, "r2scan_gap_at_one_k_point_ev": 1.102}, "mean_of_all_stacks": {"electron_barrier_ev": 2.112, "hole_barrier_ev": 3.82, "percent_with_a_gap": 100.0}, "partly_crystallised": false, "strongest_bragg_peak_of_the_cations": 0.193, "mean_atom_of_the_channel_faces": {"bonds_to_insulator_anions": 2.062, "bonds_to_insulator_cations": 0.062, "bonds_along_the_face": 0.0, "share_with_under_four_bonds": 0.0}, "largest_force_left_ev_angstrom": 0.106, "quench_ps": 14.1, "structure_from_learned_potential": {"lattice_angstrom": [[11.106, 0.0, 0.0], [0.0, 11.106, 0.0], [0.0, 0.0, 30.867]], "sites_fractional": [["Si", 0.989, 0.9903, 0.4426], ["Ge", 0.2739, 0.2777, 0.454], ["Si", 0.982, 0.4697, 0.4451], ["Ge", 0.2678, 0.7899, 0.4543], ["Si", 0.4885, 0.9819, 0.4469], ["Ge", 0.7569, 0.2798, 0.4518], ["Si", 0.5012, 0.4714, 0.4571], ["Ge", 0.7653, 0.7822, 0.4521], ["Si", 0.1252, 0.3701, 0.4037], ["Ge", 0.3816, 0.1298, 0.4069], ["Si", 0.126, 0.8779, 0.4022], ["Ge", 0.3874, 0.6247, 0.4145], ["Si", 0.6207, 0.381, 0.403], ["Ge", 0.8731, 0.1335, 0.4055], ["Si", 0.6206, 0.8742, 0.4025], ["Ge", 0.8802, 0.6291, 0.408], ["Si", 0.0039, 0.2481, 0.3594], ["Ge", 0.2512, 0.0082, 0.3601], ["Si", 0.0039, 0.7484, 0.3602], ["Ge", 0.2518, 0.5071, 0.3634], ["Si", 0.5043, 0.2495, 0.3599], ["Ge", 0.7464, 0.0039, 0.3601], ["Si", 0.5008, 0.744, 0.3612], ["Ge", 0.7491, 0.5076, 0.3606], ["Si", 0.1223, 0.125, 0.3148], ["Ge", 0.3778, 0.375, 0.3148], ["Si", 0.1223, 0.625, 0.3148], ["Ge", 0.3778, 0.875, 0.3148], ["Si", 0.6223, 0.125, 0.3148], ["Ge", 0.8778, 0.375, 0.3148], ["Si", 0.6223, 0.625, 0.3148], ["Ge", 0.8778, 0.875, 0.3148], ["Si", 0.0027, 0.0, 0.2699], ["Ge", 0.2472, 0.25, 0.2699], ["Si", 0.0027, 0.5, 0.2699], ["Ge", 0.2472, 0.75, 0.2699], ["Si", 0.5027, 0.0, 0.2699], ["Ge", 0.7472, 0.25, 0.2699], ["Si", 0.5027, 0.5, 0.2699], ["Ge", 0.7472, 0.75, 0.2699], ["Si", 0.1223, 0.375, 0.2249], ["Ge", 0.3778, 0.125, 0.2249], ["Si", 0.1223, 0.875, 0.2249], ["Ge", 0.3778, 0.625, 0.2249], ["Si", 0.6223, 0.375, 0.2249], ["Ge", 0.8778, 0.125, 0.2249], ["Si", 0.6223, 0.875, 0.2249], ["Ge", 0.8778, 0.625, 0.2249], ["Si", 0.0027, 0.25, 0.1799], ["Ge", 0.2472, 0.0, 0.1799], ["Si", 0.0027, 0.75, 0.1799], ["Ge", 0.2472, 0.5, 0.1799], ["Si", 0.5027, 0.25, 0.1799], ["Ge", 0.7472, 0.0, 0.1799], ["Si", 0.5027, 0.75, 0.1799], ["Ge", 0.7472, 0.5, 0.1799], ["Si", 0.1223, 0.125, 0.1349], ["Ge", 0.3778, 0.375, 0.1349], ["Si", 0.1223, 0.625, 0.1349], ["Ge", 0.3778, 0.875, 0.1349], ["Si", 0.6223, 0.125, 0.1349], ["Ge", 0.8778, 0.375, 0.1349], ["Si", 0.6223, 0.625, 0.1349], ["Ge", 0.8778, 0.875, 0.1349], ["Si", 0.0014, 0.0014, 0.0902], ["Ge", 0.2493, 0.2488, 0.0893], ["Si", 0.0046, 0.5003, 0.089], ["Ge", 0.2492, 0.7498, 0.089], ["Si", 0.5038, 0.9987, 0.0882], ["Ge", 0.7514, 0.2497, 0.0891], ["Si", 0.5066, 0.5012, 0.089], ["Ge", 0.7479, 0.7521, 0.0893], ["Si", 0.1217, 0.3717, 0.0437], ["Ge", 0.3864, 0.1306, 0.0439], ["Si", 0.1206, 0.8772, 0.0467], ["Ge", 0.39, 0.6352, 0.0438], ["Si", 0.6329, 0.3787, 0.0442], ["Ge", 0.8931, 0.1364, 0.0435], ["Si", 0.622, 0.8722, 0.0417], ["Ge", 0.8915, 0.6385, 0.0462], ["Si", 0.0286, 0.2387, 0.9926], ["Ge", 0.2296, 0.0234, 0.0051], ["Si", 0.0164, 0.7527, 0.9973], ["Ge", 0.2786, 0.4792, 0.006], ["Si", 0.5138, 0.2552, 0.9997], ["Ge", 0.743, 0.0227, 0.0034], ["Si", 0.5295, 0.7293, 0.9933], ["Ge", 0.7516, 0.5272, 0.0025], ["O", 0.2323, 0.1556, 0.707], ["O", 0.3984, 0.3682, 0.9906], ["Al", 0.0381, 0.7781, 0.8515], ["O", 0.6281, 0.6238, 0.9864], ["Al", 0.7727, 0.0115, 0.7655], ["O", 0.3017, 0.2902, 0.891], ["O", 0.543, 0.1176, 0.5656], ["Hf", 0.372, 0.2188, 0.5687], ["O", 0.8814, 0.4564, 0.7683], ["O", 0.7951, 0.0544, 0.5333], ["O", 0.7473, 0.8607, 0.7803], ["O", 0.5335, 0.9686, 0.6488], ["Al", 0.4522, 0.7571, 0.8918], ["O", 0.4721, 0.7192, 0.6458], ["O", 0.0556, 0.6955, 0.6478], ["O", 0.6549, 0.4237, 0.8079], ["O", 0.3671, 0.8832, 0.8758], ["O", 0.3315, 0.3658, 0.7299], ["Al", 0.1176, 0.133, 0.5317], ["O", 0.3444, 0.6342, 0.8844], ["Hf", 0.2015, 0.811, 0.7396], ["O", 0.9192, 0.7034, 0.8196], ["O", 0.9069, 0.9125, 0.6434], ["O", 0.3978, 0.1373, 0.6283], ["O", 0.2685, 0.5002, 0.9476], ["O", 0.6855, 0.7763, 0.6911], ["Al", 0.2605, 0.4424, 0.7718], ["Al", 0.545, 0.1436, 0.8171], ["O", 0.2538, 0.0614, 0.5521], ["Hf", 0.7178, 0.7324, 0.8324], ["O", 0.9775, 0.6398, 0.8933], ["Hf", 0.8809, 0.1583, 0.5861], ["O", 0.265, 0.8554, 0.6684], ["O", 0.8127, 0.6558, 0.629], ["O", 0.9352, 0.8035, 0.5439], ["O", 0.6717, 0.5323, 0.7052], ["O", 0.193, 0.0263, 0.869], ["Al", 0.1116, 0.5784, 0.6143], ["O", 0.9247, 0.0494, 0.7811], ["Hf", 0.2925, 0.9413, 0.8176], ["Al", 0.5002, 0.4192, 0.8195], ["O", 0.589, 0.4978, 0.4967], ["O", 0.5995, 0.223, 0.6648], ["O", 0.057, 0.5103, 0.487], ["Al", 0.9477, 0.3332, 0.8944], ["O", 0.6233, 0.5955, 0.5809], ["Al", 0.7183, 0.4246, 0.8613], ["O", 0.2243, 0.3153, 0.8054], ["O", 0.8855, 0.9008, 0.4663], ["Al", 0.9192, 0.6457, 0.6713], ["O", 0.104, 0.6581, 0.9726], ["O", 0.5759, 0.0429, 0.4808], ["O", 0.1079, 0.8737, 0.8091], ["Al", 0.1734, 0.3043, 0.8595], ["Al", 0.3053, 0.6437, 0.8288], ["O", 0.2009, 0.809, 0.5086], ["Hf", 0.3253, 0.193, 0.7634], ["O", 0.0329, 0.2166, 0.8637], ["O", 0.8828, 0.4214, 0.852], ["O", 0.8199, 0.3307, 0.5734], ["Al", 0.7634, 0.7397, 0.7397], ["Hf", 0.0363, 0.0487, 0.8363], ["O", 0.3122, 0.9452, 0.7449], ["O", 0.4836, 0.7694, 0.9467], ["O", 0.2753, 0.6626, 0.7168], ["Al", 0.3231, 0.7006, 0.6643], ["O", 0.8799, 0.3801, 0.4681], ["O", 0.7298, 0.5797, 0.8709], ["O", 0.5521, 0.7476, 0.8493], ["O", 0.7078, 0.6323, 0.778], ["O", 0.2811, 0.9522, 0.959], ["O", 0.687, 0.2593, 0.5033], ["Al", 0.7202, 0.4695, 0.7568], ["O", 0.2377, 0.2377, 0.5079], ["Hf", 0.7362, 0.9287, 0.6559], ["Hf", 0.3463, 0.0357, 0.6794], ["O", 0.9489, 0.2454, 0.6392], ["Hf", 0.6704, 0.1677, 0.9206], ["Al", 0.5689, 0.1167, 0.6232], ["Al", 0.8269, 0.632, 0.9116], ["Al", 0.9197, 0.9571, 0.5251], ["Al", 0.6235, 0.3793, 0.6772], ["O", 0.0187, 0.2563, 0.5438], ["O", 0.0094, 0.2074, 0.7201], ["O", 0.7339, 0.0396, 0.7101], ["Al", 0.2763, 0.9052, 0.5527], ["O", 0.7693, 0.2989, 0.8981], ["O", 0.1474, 0.7932, 0.8973], ["O", 0.9071, 0.7071, 0.7219], ["O", 0.0942, 0.4329, 0.8807], ["O", 0.5972, 0.1157, 0.8689], ["O", 0.9341, 0.8376, 0.9665], ["O", 0.5358, 0.4228, 0.8759], ["Al", 0.052, 0.0674, 0.7433], ["O", 0.7132, 0.4304, 0.6322], ["O", 0.7781, 0.0203, 0.9418], ["O", 0.1005, 0.6036, 0.5586], ["O", 0.1461, 0.63, 0.8372], ["O", 0.0741, 0.9313, 0.714], ["O", 0.6672, 0.8247, 0.6021], ["O", 0.3819, 0.8994, 0.4681], ["Al", 0.0868, 0.7526, 0.5455], ["Al", 0.0964, 0.2102, 0.6676], ["O", 0.5277, 0.2673, 0.9442], ["Al", 0.6246, 0.1678, 0.7211], ["O", 0.4073, 0.0713, 0.8085], ["O", 0.2605, 0.5713, 0.6362], ["O", 0.0046, 0.4611, 0.6055], ["Al", 0.6485, 0.1114, 0.5232], ["O", 0.4897, 0.4615, 0.6606], ["O", 0.1581, 0.8419, 0.5861], ["Hf", 0.1528, 0.6086, 0.9107], ["Hf", 0.0824, 0.904, 0.6427], ["O", 0.1087, 0.4905, 0.7661], ["O", 0.4124, 0.8603, 0.5702], ["O", 0.7125, 0.7614, 0.5044], ["O", 0.3876, 0.3853, 0.4685], ["Hf", 0.9773, 0.4389, 0.5409], ["O", 0.1372, 0.3666, 0.6786], ["O", 0.4612, 0.1258, 0.7227], ["O", 0.8274, 0.5419, 0.5404], ["O", 0.8216, 0.5215, 0.9514], ["O", 0.0063, 0.0362, 0.5668], ["O", 0.2775, 0.3253, 0.607], ["O", 0.6594, 0.1157, 0.7799], ["O", 0.6326, 0.1392, 0.9894], ["O", 0.4694, 0.2772, 0.7998], ["O", 0.373, 0.5151, 0.8046], ["O", 0.9524, 0.9236, 0.8735], ["O", 0.5029, 0.3446, 0.5655], ["Hf", 0.9851, 0.5373, 0.8189], ["Hf", 0.6354, 0.62, 0.6499], ["O", 0.1263, 0.134, 0.9823], ["O", 0.1426, 0.0715, 0.6427], ["O", 0.7341, 0.0834, 0.6175], ["Al", 0.8735, 0.3948, 0.6297], ["Al", 0.2397, 0.9191, 0.9077], ["Hf", 0.0026, 0.392, 0.7246], ["Hf", 0.4068, 0.3937, 0.9208], ["Hf", 0.6538, 0.4295, 0.5551], ["Al", 0.8636, 0.8956, 0.9205], ["O", 0.774, 0.7813, 0.8999], ["O", 0.6786, 0.3225, 0.7291], ["O", 0.3135, 0.7691, 0.7963], ["O", 0.9153, 0.4804, 0.6794], ["Al", 0.5103, 0.8444, 0.6112], ["O", 0.1621, 0.0907, 0.7867], ["O", 0.9729, 0.2948, 0.9495], ["Hf", 0.768, 0.7032, 0.5625], ["Hf", 0.3173, 0.4098, 0.6608], ["O", 0.0441, 0.0387, 0.489]]}, "structure_after_r2scan": {"lattice_angstrom": [[11.106, 0.0, 0.0], [0.0, 11.106, 0.0], [0.0, 0.0, 30.867]], "sites_fractional": [["Si", 0.9827, 0.9861, 0.4424], ["Ge", 0.2687, 0.2749, 0.4534], ["Si", 0.9783, 0.4672, 0.4452], ["Ge", 0.2627, 0.7888, 0.4534], ["Si", 0.4837, 0.9792, 0.4458], ["Ge", 0.7525, 0.2771, 0.4506], ["Si", 0.4945, 0.4692, 0.4558], ["Ge", 0.7601, 0.7777, 0.4516], ["Si", 0.1217, 0.3686, 0.4036], ["Ge", 0.3787, 0.1298, 0.4067], ["Si", 0.1219, 0.8762, 0.402], ["Ge", 0.3834, 0.6253, 0.4151], ["Si", 0.6169, 0.379, 0.4027], ["Ge", 0.8693, 0.1315, 0.4056], ["Si", 0.6176, 0.8712, 0.4025], ["Ge", 0.8773, 0.6275, 0.4086], ["Si", 0.0014, 0.2464, 0.3591], ["Ge", 0.2493, 0.0062, 0.3599], ["Si", 0.001, 0.7461, 0.3599], ["Ge", 0.2506, 0.505, 0.3632], ["Si", 0.5021, 0.2483, 0.3592], ["Ge", 0.7444, 0.0008, 0.3599], ["Si", 0.4984, 0.7425, 0.3608], ["Ge", 0.7476, 0.5051, 0.3605], ["Si", 0.1223, 0.125, 0.3148], ["Ge", 0.3778, 0.375, 0.3148], ["Si", 0.1223, 0.625, 0.3148], ["Ge", 0.3778, 0.875, 0.3148], ["Si", 0.6223, 0.125, 0.3148], ["Ge", 0.8778, 0.375, 0.3148], ["Si", 0.6223, 0.625, 0.3148], ["Ge", 0.8778, 0.875, 0.3148], ["Si", 0.0027, 0.0, 0.2699], ["Ge", 0.2472, 0.25, 0.2699], ["Si", 0.0027, 0.5, 0.2699], ["Ge", 0.2472, 0.75, 0.2699], ["Si", 0.5027, 0.0, 0.2699], ["Ge", 0.7472, 0.25, 0.2699], ["Si", 0.5027, 0.5, 0.2699], ["Ge", 0.7472, 0.75, 0.2699], ["Si", 0.1223, 0.375, 0.2249], ["Ge", 0.3778, 0.125, 0.2249], ["Si", 0.1223, 0.875, 0.2249], ["Ge", 0.3778, 0.625, 0.2249], ["Si", 0.6223, 0.375, 0.2249], ["Ge", 0.8778, 0.125, 0.2249], ["Si", 0.6223, 0.875, 0.2249], ["Ge", 0.8778, 0.625, 0.2249], ["Si", 0.0027, 0.25, 0.1799], ["Ge", 0.2472, 0.0, 0.1799], ["Si", 0.0027, 0.75, 0.1799], ["Ge", 0.2472, 0.5, 0.1799], ["Si", 0.5027, 0.25, 0.1799], ["Ge", 0.7472, 0.0, 0.1799], ["Si", 0.5027, 0.75, 0.1799], ["Ge", 0.7472, 0.5, 0.1799], ["Si", 0.1223, 0.125, 0.1349], ["Ge", 0.3778, 0.375, 0.1349], ["Si", 0.1223, 0.625, 0.1349], ["Ge", 0.3778, 0.875, 0.1349], ["Si", 0.6223, 0.125, 0.1349], ["Ge", 0.8778, 0.375, 0.1349], ["Si", 0.6223, 0.625, 0.1349], ["Ge", 0.8778, 0.875, 0.1349], ["Si", 0.0003, 0.0008, 0.0904], ["Ge", 0.2481, 0.2482, 0.0895], ["Si", 0.0029, 0.5003, 0.0896], ["Ge", 0.2479, 0.75, 0.0894], ["Si", 0.5022, 0.9984, 0.0886], ["Ge", 0.7504, 0.2489, 0.0892], ["Si", 0.5041, 0.501, 0.0891], ["Ge", 0.7472, 0.7513, 0.0896], ["Si", 0.1168, 0.3691, 0.044], ["Ge", 0.3814, 0.1261, 0.0437], ["Si", 0.1172, 0.8742, 0.0467], ["Ge", 0.383, 0.6315, 0.0433], ["Si", 0.6268, 0.3741, 0.0444], ["Ge", 0.8884, 0.1317, 0.0429], ["Si", 0.6172, 0.868, 0.042], ["Ge", 0.886, 0.6334, 0.046], ["Si", 0.0248, 0.2341, 0.9936], ["Ge", 0.225, 0.0184, 0.0048], ["Si", 0.0111, 0.7492, 0.998], ["Ge", 0.2729, 0.4734, 0.0066], ["Si", 0.5076, 0.2503, 0.0002], ["Ge", 0.7365, 0.0173, 0.0044], ["Si", 0.5238, 0.7248, 0.9941], ["Ge", 0.7432, 0.521, 0.0037], ["O", 0.2291, 0.147, 0.705], ["O", 0.3934, 0.3646, 0.9908], ["Al", 0.0269, 0.7646, 0.8512], ["O", 0.6247, 0.6222, 0.9867], ["Al", 0.7585, 0.9955, 0.766], ["O", 0.2874, 0.2771, 0.892], ["O", 0.5393, 0.1121, 0.5653], ["Hf", 0.3652, 0.2093, 0.5689], ["O", 0.8708, 0.4405, 0.7695], ["O", 0.7888, 0.0471, 0.5331], ["O", 0.7331, 0.8449, 0.7806], ["O", 0.5266, 0.9554, 0.6485], ["Al", 0.4407, 0.7461, 0.8927], ["O", 0.464, 0.7053, 0.6447], ["O", 0.047, 0.6829, 0.6493], ["O", 0.6427, 0.4079, 0.8088], ["O", 0.3531, 0.8694, 0.8757], ["O", 0.3229, 0.3534, 0.7312], ["Al", 0.1116, 0.1261, 0.5315], ["O", 0.3326, 0.6235, 0.8852], ["Hf", 0.1925, 0.7954, 0.7394], ["O", 0.9071, 0.6873, 0.8212], ["O", 0.898, 0.8994, 0.643], ["O", 0.3917, 0.1228, 0.6275], ["O", 0.255, 0.4878, 0.9482], ["O", 0.6737, 0.7626, 0.6911], ["Al", 0.2488, 0.4262, 0.7729], ["Al", 0.5323, 0.129, 0.8176], ["O", 0.2456, 0.0527, 0.5522], ["Hf", 0.7064, 0.7183, 0.8331], ["O", 0.9657, 0.6228, 0.8948], ["Hf", 0.8743, 0.1484, 0.5865], ["O", 0.258, 0.8415, 0.6678], ["O", 0.805, 0.6437, 0.6292], ["O", 0.9297, 0.7953, 0.5432], ["O", 0.6641, 0.5196, 0.706], ["O", 0.1797, 0.0138, 0.8682], ["Al", 0.1028, 0.5672, 0.6152], ["O", 0.9103, 0.0333, 0.7812], ["Hf", 0.2798, 0.9273, 0.8172], ["Al", 0.4876, 0.4046, 0.8203], ["O", 0.5828, 0.4915, 0.4959], ["O", 0.5915, 0.209, 0.6651], ["O", 0.052, 0.5043, 0.4877], ["Al", 0.9351, 0.3188, 0.895], ["O", 0.6174, 0.5838, 0.5809], ["Al", 0.7053, 0.4099, 0.8623], ["O", 0.2122, 0.2978, 0.8055], ["O", 0.8793, 0.8964, 0.4658], ["Al", 0.9093, 0.6326, 0.6722], ["O", 0.098, 0.6534, 0.9735], ["O", 0.5714, 0.0368, 0.4804], ["O", 0.095, 0.8599, 0.8089], ["Al", 0.1605, 0.2894, 0.8595], ["Al", 0.2931, 0.631, 0.8296], ["O", 0.1957, 0.8004, 0.508], ["Hf", 0.3144, 0.1775, 0.763], ["O", 0.0194, 0.2024, 0.8642], ["O", 0.8692, 0.4066, 0.8532], ["O", 0.8128, 0.3199, 0.5736], ["Al", 0.7484, 0.7231, 0.7401], ["Hf", 0.0227, 0.0349, 0.8363], ["O", 0.2992, 0.9329, 0.7449], ["O", 0.474, 0.7619, 0.9475], ["O", 0.2685, 0.6487, 0.7161], ["Al", 0.3158, 0.6874, 0.6638], ["O", 0.8749, 0.3771, 0.4669], ["O", 0.7161, 0.5651, 0.8717], ["O", 0.5413, 0.7364, 0.8505], ["O", 0.6956, 0.6164, 0.7792], ["O", 0.2714, 0.9462, 0.958], ["O", 0.6828, 0.2537, 0.5022], ["Al", 0.7093, 0.4546, 0.7579], ["O", 0.2353, 0.2291, 0.5074], ["Hf", 0.7276, 0.9152, 0.6559], ["Hf", 0.34, 0.0225, 0.6789], ["O", 0.9419, 0.2339, 0.6399], ["Hf", 0.6559, 0.1528, 0.9213], ["Al", 0.5623, 0.1043, 0.6229], ["Al", 0.8145, 0.6167, 0.9121], ["Al", 0.9136, 0.9495, 0.525], ["Al", 0.6153, 0.3653, 0.6778], ["O", 0.0139, 0.2492, 0.5437], ["O", 0.0024, 0.1911, 0.7206], ["O", 0.7232, 0.0248, 0.7105], ["Al", 0.2679, 0.8968, 0.553], ["O", 0.7562, 0.2832, 0.8995], ["O", 0.1334, 0.7828, 0.8978], ["O", 0.8929, 0.6941, 0.7225], ["O", 0.0829, 0.4209, 0.8784], ["O", 0.5832, 0.0996, 0.8695], ["O", 0.9283, 0.8326, 0.967], ["O", 0.5232, 0.4085, 0.8769], ["Al", 0.0364, 0.0491, 0.7438], ["O", 0.7057, 0.4171, 0.6331], ["O", 0.7665, 0.0084, 0.9427], ["O", 0.0914, 0.5945, 0.5597], ["O", 0.1335, 0.6209, 0.8379], ["O", 0.064, 0.9154, 0.7139], ["O", 0.6592, 0.8131, 0.6016], ["O", 0.3746, 0.8996, 0.4671], ["Al", 0.0807, 0.7426, 0.545], ["Al", 0.0908, 0.1971, 0.6686], ["O", 0.513, 0.2528, 0.9448], ["Al", 0.6148, 0.1539, 0.7214], ["O", 0.3954, 0.0563, 0.8082], ["O", 0.2521, 0.5582, 0.6362], ["O", 0.9961, 0.4504, 0.6061], ["Al", 0.6437, 0.106, 0.5225], ["O", 0.481, 0.4471, 0.6616], ["O", 0.1506, 0.8312, 0.5858], ["Hf", 0.1405, 0.5987, 0.9117], ["Hf", 0.0736, 0.8908, 0.6428], ["O", 0.098, 0.4758, 0.7671], ["O", 0.404, 0.8521, 0.5704], ["O", 0.7085, 0.7536, 0.504], ["O", 0.3806, 0.384, 0.4674], ["Hf", 0.9711, 0.4313, 0.5413], ["O", 0.1279, 0.3553, 0.6802], ["O", 0.4532, 0.1104, 0.7229], ["O", 0.8205, 0.5327, 0.54], ["O", 0.8097, 0.5074, 0.9523], ["O", 0.9998, 0.0284, 0.5666], ["O", 0.27, 0.3106, 0.6088], ["O", 0.647, 0.1008, 0.7805], ["O", 0.6267, 0.134, 0.9904], ["O", 0.4571, 0.2628, 0.8006], ["O", 0.359, 0.4997, 0.8064], ["O", 0.9384, 0.9107, 0.8733], ["O", 0.4933, 0.3373, 0.5641], ["Hf", 0.9748, 0.5212, 0.8206], ["Hf", 0.6269, 0.6056, 0.6503], ["O", 0.1249, 0.1321, 0.9826], ["O", 0.1323, 0.0579, 0.6432], ["O", 0.7275, 0.0706, 0.6177], ["Al", 0.8658, 0.3825, 0.6303], ["Al", 0.2268, 0.9086, 0.9076], ["Hf", 0.9917, 0.3767, 0.7255], ["Hf", 0.393, 0.3805, 0.9213], ["Hf", 0.6458, 0.4191, 0.5537], ["Al", 0.8525, 0.8831, 0.9212], ["O", 0.764, 0.7668, 0.9016], ["O", 0.6675, 0.3087, 0.7299], ["O", 0.3009, 0.7544, 0.7961], ["O", 0.9066, 0.4676, 0.6804], ["Al", 0.5026, 0.8315, 0.6108], ["O", 0.1479, 0.0756, 0.786], ["O", 0.9678, 0.2872, 0.95], ["Hf", 0.761, 0.6926, 0.5625], ["Hf", 0.3077, 0.3977, 0.6623], ["O", 0.0384, 0.0328, 0.4887]]}, "definitions": "The barrier for holes is the channel's valence edge less the insulator's, and that for electrons is the insulator's conduction edge less the channel's. By our own rule, the glass's valence edge passes over one filled level for every 20 anions, which in oxides usually puts it 0.2 to 0.7 eV under the highest, and with nitrogen can put it further. Its conduction edge passes over up to as many empty levels that are spread over fewer than ten atoms.", "run_times": ["r²SCAN and HSE06 on the channel's crystal in our DFT code (8 atoms): 40 s on 16 vCPUs (AMD EPYC).", "melt, quench and vibrations of the glass with PET-MAD, 6 runs (108 atoms): 1,012 to 2,528 s each on 4 vCPUs (AMD EPYC, Intel Xeon).", "r²SCAN relaxation of the glass in our DFT code, 6 runs (108 atoms): 90 to 277 s each on 16 vCPUs (AMD EPYC, Intel Xeon).", "levels of the glass in our DFT code, once with HSE06 and twice with dielectric-dependent PBE0, 6 runs (108 atoms): 257 to 540 s each on 16 vCPUs (AMD EPYC, Intel Xeon).", "melt and quench of the insulator on the channel with PET-MAD, 10 runs (239 atoms): 541 to 3,159 s each on 16 vCPUs (AMD EPYC, Intel Xeon).", "r²SCAN relaxation of the stack in our DFT code, 10 runs (239 atoms): 146 to 323 s each on 16 vCPUs (AMD EPYC, Intel Xeon)."]}